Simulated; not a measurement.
{"formula": "NaNp5S8", "space_group": "I-4", "property": "orbital make-up of the electronic states", "method": {"name": "r²SCAN, with Löwdin's projections of the states", "program": "our DFT code", "known_error": "In our tests on 61 crystals, our DFT code and VASP agreed within 0.05 eV on a centre and 1 point on a share nine times in ten, but another choice of orbitals often changes a share by 10 to 60% of itself, and typically moves a centre by 0.1 eV, or by 0.3 for an early metal's d and 0.7 for a metal's p."}, "notes": ["Our DFT code projects the states on free atoms' orbitals, made orthogonal by Löwdin's method, and our own script averages over energy, so counts and shares are approximate.", "A shell's centre is the mean energy of the middle 80% of its filled states, over all its element's atoms, and its marks are the means around their 10% and 90% points. Its count includes its share of the bonds, so a formally empty shell has one too.", "Energies are from the valence-band top, and states are counted down to −12 eV, or −17 for Np 6d and S 3p. A shell may have gaps between its marks, so its centre is a mean and needn't be a level. Weight in a distant band can pull a mark far out, and the centre too.", "In reality the 5f states of Np are much changed by spin–orbit coupling and by correlation, which are left out, so their figures are only a rough guide.", "The shares of the highest filled and the lowest empty state are means over any states that are degenerate with them. Those within 0.3 eV can differ, since a flatter band nearby can outweigh that state.", "The rest of the states lies in shells that aren't named, such as most elements' outer s, or in no orbital, as between the atoms. Most metals' empty p shells aren't projected on, so their neighbours' counts and shares take in part of that weight.", "The d shell of Np is wide enough to take in part of the neighbours' states, so its weight in the filled states can be too high.", "The remaining notes are on the crystal's structure and ground state.", "A partly filled 5f shell has several states in r²SCAN, and a calculation can end in one that is up to 0.1 eV per atom above the lowest, with another gap and another ranking of the magnetic orders.", "The ground state's moments on neptunium are the spins alone, without the orbital moments that spin–orbit coupling brings. The real moments on neptunium, and their order, may be quite different, or they may vanish.", "r²SCAN puts the filled 5f levels of neptunium too high and the empty ones too low, so the real gap may be much wider than r²SCAN's.", "With spin–orbit coupling a gap in r²SCAN is usually too narrow, so it needn't be nearer the real one than the gap without.", "r²SCAN can choose the wrong magnetic order, or give one to a crystal that really has none."], "caution": "The crystal's structure or ground state is in some doubt; see the notes after the results.", "values": {"filled_shells": {"Np 6d": {"electrons_per_atom": 1.9, "centre_eV": null, "lower_mark_eV": null, "upper_mark_eV": -1.8}, "Np 5f": {"electrons_per_atom": 4.2, "centre_eV": -0.51, "lower_mark_eV": -1.9, "upper_mark_eV": -0.2}, "S 3p": {"electrons_per_atom": 4.6, "centre_eV": -3.3, "lower_mark_eV": -4.8, "upper_mark_eV": -1.9}}, "shares_within_0.3_eV_of_the_valence_band_top_percent": {"Np 5f": 86, "S 3p": 11, "Np 6d": 3, "the rest": 1}, "shares_within_0.3_eV_of_the_conduction_band_bottom_percent": {"Np 5f": 64, "Np 6d": 28, "S 3p": 4, "the rest": 4}, "shares_of_the_highest_filled_state_percent": {"Np 5f": 75, "S 3p": 20, "Np 6d": 4, "the rest": 1}, "shares_of_the_lowest_empty_state_percent": {"Np 5f": 44, "Np 6d": 44, "S 3p": 7, "the rest": 5}}, "structure": {"cell": {"a": 8.524, "c": 8.527}, "sites": [["Na", "2a", 0, 0, 0], ["Np", "2c", 0, 0.5, 0.25], ["Np", "8g", 0.1324, 0.252, 0.6281], ["S", "8g", 0.0748, 0.3284, 0.9494], ["S", "8g", 0.0759, 0.1802, 0.3095]], "relaxed_in": "r²SCAN", "starting_structure": "a calculated one from the Alexandria database"}, "ground_state": {"method": "r²SCAN", "program": "our DFT code", "energy_above_hull_meV_per_atom": 11, "magnetic_order": "antiferromagnetic"}, "notes_on_the_results": {"notes": ["Part of Np 6d lies far down, among the s bands, which pull its lower mark down to −12.9 eV, and can pull its centre too, which comes out at −4.84 eV, so neither is given as a value.", "The remaining notes are on the crystal's structure and ground state.", "In its magnetic order, a distortion shifts atoms by up to 0.03 Å, which is averaged out in the structure that is given.", "The ground state's band edges weren't searched for again with spin–orbit coupling, so its gap with that may be too wide."]}, "run_times": {"this_property": ["Our DFT code, r²SCAN single point with density of states (28 atoms, 48 k-points, 320-point k-mesh for the density of states, spin-polarised): 7.8 min on 16 vCPUs (AMD EPYC)."]}}